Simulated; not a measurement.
{"formula": "RbFeMo2O8", "space_group": "P-3m1", "property": "the optical frequencies, with the atoms that move in each", "method": {"name": "lattice dynamics at Γ, starting from the crystal as relaxed in LAK", "program": "VASP 6.6.1", "run_in": "LAK", "as_run": ["VASP calculated the vibrations at Γ from displacements in LAK, for the relaxed crystal, in its magnetic order."], "in_general": "The harmonic frequencies at the zone centre of the primitive cell are calculated in the ground state's own method and magnetic order, for a metal or an insulator. They leave out the longitudinal shift, anharmonicity and the rest of the zone, so they can't show that a crystal is stable. Against 15 or more crystals' measurements, r²SCAN's and HSE06's highest frequency was typically 2 or 3% off, more if soft. Our DFT code gives the force constants, or VASP the forces on displaced atoms, from which our own scripts take them. The scripts impose the crystal's symmetry and the acoustic sum rule, and find the modes.", "caveats": ["An imaginary frequency means that in LAK the crystal would distort along that vibration."]}, "notes": ["VASP calculated the vibrations at Γ from displacements in LAK, for the relaxed crystal, in its magnetic order."], "caution": "Some of these results are doubtful; see the notes after them.", "structure": {"cell": {"a": 5.71, "c": 7.401}, "sites": [["Rb", "1a", 0, 0, 0], ["Fe", "1b", 0, 0, 0.5], ["Mo", "2d", "1/3", "2/3", 0.2635], ["O", "2d", "1/3", "2/3", 0.0303], ["O", "6i", 0.1619, 0.8381, 0.3388]], "relaxed_in": "LAK", "starting_structure": "a calculated one from the Materials Project"}, "values": {"lowest_optical_vibration_at_Γ_in_cm⁻¹": -34, "highest_vibration_at_Γ_without_the_longitudinal_shift_in_cm⁻¹": 966}, "notes_on_the_results": {"notes": ["Optical vibrations at Γ in cm⁻¹, each with the element that has the largest share of its kinetic energy: 34i (100% O), 64 (×2, 73% O), 67 (×2, 76% Rb), 123 (80% Rb), 124 (100% O), 144 (×2, 71% O), 144 (×2, 91% O), 156 (76% Mo), 221 (×2, 76% Fe), 265 (57% Fe), 296 (×2, 96% O), 340 (×2, 99% O), 346 (×2, 79% O), 359 (65% O), 364 (×2, 72% O), 366 (95% O), 740 (×2, 79% O), 770 (×2, 79% O), 862 (83% O), 935 (81% O), 958 (97% O), 966 (100% O). In a polar crystal these are the transverse frequencies.", "An imaginary frequency means that in LAK the crystal would distort along that vibration. Moving the atoms along the vibration at 34i cm⁻¹ would lower the space group to P-3.", "By site, the lowest vibration's kinetic energy is 100% O2.", "With an imaginary vibration, no element's frequency in step with its copies is given, nor the root mean square of all."]}, "run_times": {"this_calculation": ["VASP, LAK forces in one displaced cell for Γ phonons, 12 runs (12 atoms, 100 k-points, spin-polarised): 6.0 to 13 min each on 16 vCPUs, summing to 1.8 h."]}}